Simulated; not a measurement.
{"formula": "Mg3Ga12Al", "space_group": "P4/mmm", "property": "orbital make-up of the electronic states", "method": {"name": "r²SCAN, with Löwdin's projections of the states", "program": "our DFT code", "known_error": "In our tests on 61 crystals, our DFT code and VASP agreed within 0.05 eV on a centre and 1 point on a share nine times in ten, but another choice of orbitals often changes a share by 10 to 60% of itself, and typically moves a centre by 0.1 eV, or by 0.3 for an early metal's d and 0.7 for a metal's p."}, "notes": ["Our DFT code projects the states on free atoms' orbitals, made orthogonal by Löwdin's method, and our own script averages over energy, so counts and shares are approximate.", "A shell's centre is the mean energy of the middle 80% of its filled states, over all its element's atoms, and its marks are the means around their 10% and 90% points. Its count includes its share of the bonds, so a formally empty shell has one too.", "Energies are from the Fermi level, and states are counted down to −17 eV. A shell may have gaps between its marks, so its centre is a mean and needn't be a level. Weight in a distant band can pull a mark far out, and the centre too.", "Densities of states are of both spins, and are converged to about 5%, except beside narrow peaks and in dips. Those at the Fermi level are averaged over about 0.1 eV, so beside a steep edge they take in its tail.", "The rest of the states lies in shells that aren't named, such as most elements' outer s, or in no orbital, as between the atoms. Most metals' empty p shells aren't projected on, so their neighbours' counts and shares take in part of that weight."], "values": {"filled_shells": {"Ga 4s": {"electrons_per_atom": 1.3, "centre_eV": -5.62, "lower_mark_eV": -10.0, "upper_mark_eV": -1.2}, "Ga 4p": {"electrons_per_atom": 2.1, "centre_eV": -4.11, "lower_mark_eV": -8.9, "upper_mark_eV": -0.8}, "Al 3p": {"electrons_per_atom": 1.8, "centre_eV": -5.09, "lower_mark_eV": -10.0, "upper_mark_eV": -1.0}}, "states_at_the_fermi_level_per_eV_per_atom": 0.32, "mean_states_per_eV_per_atom_in_ranges_from_the_fermi_level": {"−1.5 to 0 eV": 0.34, "−0.3 to 0 eV": 0.3, "0 to 0.3 eV": 0.36, "0 to 1.5 eV": 0.37}, "shares_at_the_fermi_level_percent": {"Ga 4p": 60, "Ga 4s": 25, "Al 3p": 4, "the rest": 11}, "states_at_the_fermi_level_per_eV_per_atom_of_its_element": {"Ga 4s": 0.1, "Ga 4p": 0.26, "Al 3p": 0.18}}, "structure": {"cell": {"a": 4.151, "c": 16.377}, "sites": [["Mg", "1a", 0, 0, 0], ["Mg", "2g", 0, 0, 0.251], ["Ga", "1c", 0.5, 0.5, 0], ["Ga", "1d", 0.5, 0.5, 0.5], ["Ga", "2h", 0.5, 0.5, 0.2509], ["Ga", "4i", 0, 0.5, 0.1257], ["Ga", "4i", 0, 0.5, 0.3781], ["Al", "1b", 0, 0, 0.5]], "relaxed_in": "r²SCAN", "starting_structure": "a calculated one from the Alexandria database"}, "ground_state": {"method": "r²SCAN", "program": "our DFT code", "energy_above_hull_meV_per_atom": 92, "magnetic_order": "none"}, "notes_on_the_results": {"notes": ["Within 1.5 eV of the Fermi level the density of states, per eV and atom and averaged over about 0.1 eV, is highest (0.39) at +1.05 eV. Within 1.5 eV of the Fermi level it is lowest (0.29) at −0.10 eV."]}, "run_times": {"this_property": ["Our DFT code, r²SCAN single point with density of states (16 atoms, 243 k-points, 1,024-point k-mesh for the density of states): 24 s on 16 vCPUs (AMD EPYC)."]}}